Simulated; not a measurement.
{"formula": "Na2CdNiCl6", "space_group": "R3", "property": "relaxed structure and formation energy", "method": {"name": "r²SCAN+U (U = 2.4 eV on Ni)", "program": "dft", "known_error": "On oxides and halides with a U in our tests, it missed measured formation enthalpies by 0.03 eV per atom and volumes by 1% on average. Its competing phases and elements may have used any of our builds. Put on one zero, their energies agreed within 0.13 meV per atom in nine of ten, but about one magnetic run in fifty ended in another state."}, "notes": ["A learned potential took the relaxation's first steps, and DFT finished it. No distortion of lower symmetry was looked for, except any that an order of spins or orbitals brings, so the crystal may be unstable against one.", "The hull is built from a list of measured and predicted phases of these elements, in the same method. Most of those were relaxed by a learned potential and then loosely by DFT, which in a few left the potential's cell as it was.", "The energies of the metals with a U, and of O₂, F₂ and Cl₂, each have a shift that is fitted to measured formation enthalpies.", "A label such as Na1 counts that element's sites, in the structure's order.", "The formation energy is relative to bcc Na, hcp Cd, Ni's fitted energy and Cl₂'s fitted energy.", "Our list of phases has no other structure of this formula, so none was compared.", "Its gap is called direct or indirect in the zone of the magnetic cell, which is twice as large as the crystal's primitive cell and folds its bands.", "In our tests on five chlorides and bromides, the gap in r²SCAN with a U was up to 1.5 eV too narrow.", "r²SCAN+U can choose the wrong magnetic order, or give one to a crystal that really has none."], "structure": {"cell": {"a": 6.694, "c": 17.445}, "sites": [["Na", "3a", 0, 0, 0], ["Na", "3a", 0, 0, 0.4953], ["Cd", "3a", 0, 0, 0.2035], ["Ni", "3a", 0, 0, 0.6999], ["Cl", "9b", 0.008, 0.389, 0.442], ["Cl", "9b", 0.0602, 0.7025, 0.2811]], "relaxed_in": "r²SCAN+U (U = 2.4 eV on Ni)", "before_relaxation": {"source": "a calculated one from the Alexandria database", "space_group": "R3", "cell": {"a": 6.759, "c": 17.495}, "sites": [["Na", "3a", 0, 0, 0], ["Na", "3a", 0, 0, 0.4945], ["Cd", "3a", 0, 0, 0.2056], ["Ni", "3a", 0, 0, 0.7012], ["Cl", "9b", 0.0109, 0.3941, 0.4431], ["Cl", "9b", 0.0647, 0.704, 0.2832]]}}, "values": {"formation_energy_eV_per_atom": -1.51, "energy_above_hull_meV_per_atom": 49, "band_gap_eV": 3.27, "gap_is_direct": false, "least_direct_gap_eV": 3.29, "density_g_per_cm3": 3.16, "volume_Å3_per_atom": 22.56, "magnetic_order": "antiferromagnetic", "kind_of_order_is_decided_in_this_method": true, "net_moment_μB_per_formula_unit": 0.0, "dimensions_of_bonding": 3, "is_polar": true, "nearest_neighbours_Å": {"Ni–Cl": 2.43, "Cd–Cl": 2.6, "Na–Cl": 2.71}, "neighbours": {"Na1": "6 Cl (3 at 2.71 and 3 at 2.85 Å) [NaCl₆ octahedron, angles 76 to 109°]", "Na2": "6 Cl (3 at 2.74 and 3 at 2.86 Å) [NaCl₆ octahedron, angles 73 to 109°]", "Cd": "6 Cl (3 at 2.60 and 3 at 2.69 Å) [CdCl₆ octahedron, angles 86 to 95°]", "Ni": "6 Cl (3 at 2.43 and 3 at 2.46 Å) [NiCl₆ octahedron, angles 87 to 93°]", "Cl1": "1 Ni at 2.43 Å, 1 Cd at 2.69 Å and 2 Na at 2.74 and 2.85 Å", "Cl2": "1 Ni at 2.46 Å, 1 Cd at 2.60 Å and 2 Na at 2.71 and 2.86 Å"}, "shortest_distances_of_other_pairs_Å": {"Na–Cd": 3.55, "Na–Ni": 3.57}, "lowest_mixture_of_other_formulas": [{"formula": "Na6CdCl8", "space_group": "Fm-3m", "share_of_atoms": 0.5, "formation_energy_eV_per_atom": -1.947, "structure_is_from": "the Materials Project"}, {"formula": "NiCl2", "space_group": "R-3m", "share_of_atoms": 0.3, "formation_energy_eV_per_atom": -1.044, "structure_is_from": "the Materials Project"}, {"formula": "CdCl2", "space_group": "R-3m", "share_of_atoms": 0.2, "formation_energy_eV_per_atom": -1.362, "structure_is_from": "the Materials Project"}], "energy_above_that_mixture_meV_per_atom": 49}, "notes_on_the_results": {"notes": ["Through its 6 Cl, Na1 shares a face with 1 Cd, edges with 3 Ni, and corners with 6 Na (Na–Cl–Na 118 to 123°) and 3 Cd. Through its 6 Cl, Na2 shares a face with 1 Ni, edges with 3 Cd, and corners with 6 Na (Na–Cl–Na 118 to 123°) and 3 Ni. Through its 6 Cl, Cd shares a face with 1 Na, edges with 3 Na, and corners with 3 Na and 6 Ni. Through its 6 Cl, Ni shares a face with 1 Na, edges with 3 Na, and corners with 3 Na and 6 Cd.", "Occupations of the d shells' natural orbitals, out of 1 for each spin, with U = 2.4 eV on Ni: Ni, majority 1.00 × 5 and minority 1.00 × 3, 0.16 × 2."]}, "run_times": {"relaxation_and_ground_state": ["The learned potential PET-OMat, first guess at the structure, which DFT may not use (10 atoms): 13 s on 4 vCPUs (AMD EPYC).", "r²SCAN+U single point, 5 runs: from 8 s (10 atoms, 50 k-points, light settings) to 82 s (10 atoms, 50 k-points, spin-polarised) on 4 vCPUs (Intel Xeon), summing to 2.2 min.", "r²SCAN+U single point, 4 runs (spin-polarised): from 7 s (20 atoms, 32 k-points, light settings) to 22 s (20 atoms, 108 k-points) on 16 vCPUs, summing to 59 s.", "r²SCAN+U relaxation (10 atoms, 50 k-points, spin-polarised, 5 steps): 37 s on 16 vCPUs (Intel Xeon).", "r²SCAN+U single point with band energies, 2 runs (20 atoms, 108 k-points, spin-polarised): 17 s (bands at 29 k-points) and 39 s (bands at 33 k-points) on 16 vCPUs.", "Together these used 50 vCPU-minutes."]}}